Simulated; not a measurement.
{"formula": "Pd20Te7", "space_group": "R-3", "property": "orbital make-up of the electronic states", "method": {"name": "r²SCAN, with Löwdin's projections of the states", "program": "our DFT code", "known_error": "In our tests on 61 crystals, our DFT code and VASP agreed within 0.05 eV on a centre and 1 point on a share nine times in ten, but another choice of orbitals often changes a share by 10 to 60% of itself, and typically moves a centre by 0.1 eV, or by 0.3 for an early metal's d and 0.7 for a metal's p."}, "notes": ["Our DFT code projects the states on free atoms' orbitals, made orthogonal by Löwdin's method, and our own script averages over energy, so counts and shares are approximate.", "A shell's centre is the mean energy of the middle 80% of its filled states, over all its element's atoms, and its marks are the means around their 10% and 90% points. Its count includes its share of the bonds, so a formally empty shell has one too.", "Energies are from the Fermi level, and states are counted down to −12 eV, or −17 for Te 5s and Te 5p. A shell may have gaps between its marks, so its centre is a mean and needn't be a level. Weight in a distant band can pull a mark far out, and the centre too.", "Densities of states are of both spins, and are converged to about 5%, except beside narrow peaks and in dips. Those at the Fermi level are averaged over about 0.1 eV, so beside a steep edge they take in its tail.", "The rest of the states lies in shells that aren't named, such as most elements' outer s, or in no orbital, as between the atoms. Most metals' empty p shells aren't projected on, so their neighbours' counts and shares take in part of that weight.", "These states are calculated without spin–orbit coupling, which would split Te 5p."], "values": {"filled_shells": {"Pd 4d": {"electrons_per_atom": 9.4, "centre_eV": -2.8, "lower_mark_eV": -4.9, "upper_mark_eV": -1.2}, "Te 5s": {"electrons_per_atom": 1.7, "centre_eV": -12.7, "lower_mark_eV": -13.5, "upper_mark_eV": -4.9}, "Te 5p": {"electrons_per_atom": 3.9, "centre_eV": -5.18, "lower_mark_eV": -6.8, "upper_mark_eV": -1.0}}, "states_at_the_fermi_level_per_eV_per_atom": 0.47, "mean_states_per_eV_per_atom_in_ranges_from_the_fermi_level": {"−1.5 to 0 eV": 0.93, "−0.3 to 0 eV": 0.49, "0 to 0.3 eV": 0.38, "0 to 1.5 eV": 0.35}, "shares_at_the_fermi_level_percent": {"Pd 4d": 57, "Te 5p": 26, "Te 5s": 6, "the rest": 11}, "states_at_the_fermi_level_per_eV_per_atom_of_its_element": {"Pd 4d": 0.36, "Te 5s": 0.11, "Te 5p": 0.47}}, "structure": {"cell": {"a": 11.962, "c": 11.25}, "sites": [["Pd", "6c", 0, 0, 0.3787], ["Pd", "18f", -0.0037, 0.2263, 0.4543], ["Pd", "18f", 0.0342, 0.1719, 0.1803], ["Pd", "18f", 0.0543, 0.263, 0.9333], ["Te", "3a", 0, 0, 0], ["Te", "18f", 0.0335, 0.2315, 0.6858]], "relaxed_in": "r²SCAN", "starting_structure": "a calculated one from the Materials Project"}, "ground_state": {"method": "r²SCAN", "program": "our DFT code", "energy_above_hull_meV_per_atom": 0, "magnetic_order": "none"}, "notes_on_the_results": {"notes": ["Within 1.5 eV of the Fermi level the density of states, per eV and atom and averaged over about 0.1 eV, is highest (1.97) at the lower end of that range. Within 1.5 eV of the Fermi level it is lowest (0.10) at the upper end of that range."]}, "run_times": {"this_property": ["Our DFT code, r²SCAN single point with density of states (27 atoms, 5×5×5 k-mesh, 9×9×9 k-mesh for the density of states): 1.8 min on 16 vCPUs (AMD EPYC)."]}}